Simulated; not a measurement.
{"film": "amorphous Y₂O₃", "guest": "Sc", "charge": "+3", "method": "Plane-wave PAW DFT in our DFT code, at Γ, in fixed periodic cells with one added atom of the guest. Many starts were proposed by a learned potential, and r²SCAN found every structure here, with a cutoff of 330 eV, coarse grids and a held total spin. Energies are single points at those structures, with a free spin and the program's search for lower electronic states, in r²SCAN, r²SCAN+rVV10 and PBEsol at 570 eV, and in HSE06 and DD-PBE0 at 510 eV. (The cutoffs are smooth, and the program's warnings quote their upper ends, 10% higher.) Another method may prefer another site, spin or path than r²SCAN's. DD-PBE0 is PBE0 with 1/ε∞ of exact exchange, here 0.26. A full shell with a wide gap was tested for a magnetic state only in r²SCAN. There is no spin–orbit coupling, and no thermal or zero-point term. A cell's highest filled and lowest empty Kohn–Sham levels are given where they lie at the guest, shifted for its images, which can put them outside the gap.", "cells": "The film is modelled by 6 periodic cells, with no surface, which were chosen from 12 for a low energy and a wide gap. First the learned potential PET-MAD-S 1.6 quenched them from the melt at a median rate of about 600 K/ps, with springs to keep hot anions from pairing. r²SCAN, in an earlier build of our DFT code, then aged each by keeping whichever of over 100 local disturbances lowered it, and r²SCAN+rVV10 relaxed it to zero stress. This record uses 1 of them. Cell 1 is left out, as its film partly crystallised during the searches.", "check_against_measurements": "This film and charge haven't been checked. In the method's main check, which it missed, singly charged ions' barriers in SiO₂ and As₂Se₃ were about a quarter too low. Six looser comparisons were from 56% too low to 31% too high, and four disputed or doubtful measurements were missed by factors of 2 to 9.", "known_errors": "Cells' barriers scatter by a median 21% of their mean. A missed chain leaves a barrier too high, and a missed site too low. Searched twice as hard from another seed, 11 barriers under 2.8 eV moved by a mean of 7% (37% at worst). Higher ones are usually too high: 11 moved by a mean of 12% (39% at worst), mostly downwards. The RPA, at r²SCAN's structures, differed from 113 full shells' barriers by a mean of 4%, and VASP's r²SCAN from 14 barriers by 1%. In cells four times as large, 9 barriers at charge +1 moved by a mean of 1.4%, and 3 other saddles weren't found again. Real films have rarer and deeper traps, and other defects, than a few small cells do.", "film_alone": {"atoms_in_a_cell": {"O": 63, "Y": 42}, "density_g_per_cm3": 5.19, "r²SCAN_permittivity_at_Γ_as_a_median_of_three_cells": {"static": 17.87, "optical": 3.85}, "gap_at_Γ_eV": {"r²SCAN": 4.22, "r²SCAN+rVV10": 4.15, "PBEsol": 3.64, "HSE06": 5.21, "DD-PBE0": 6.03}}, "definitions": "A cell's barrier is the highest top on the lowest chain of hops found that takes the guest from its lowest site to a site at least 10 Å away, and counts from the lowest site. The search, in r²SCAN, pulled the guest from the low sites in many directions, ran elastic bands between some of them, converged the saddles that mattered, and relaxed to both sides of each. The other methods were run only at the first site and r²SCAN's one or two highest tops, so they can miss their own highest. It's that atom's own barrier, with no field and no other defect. The charge is the whole cell's, and the barrier has no correction for its images. The film's strain energy is that of its atoms as they stand, with the guest taken away, over the untouched film. Its lasting change compares the last site with the first, each emptied and relaxed. Two of the film's atoms count as bonded up to 0.33 Å over their covalent radii's sum, unless both are Si, Ge, B or P and they share two or more N, O or C neighbours. A bond is listed as broken or made only if their distance also changes by over 0.5 Å, and a metal's contacts with metals, Si or Ge aren't listed.", "this_charge's_mean_energy_over_the_stablest_at_mid-gap_eV": {"r²SCAN": 0.0, "HSE06": 0.0}, "methods_spread_percent_of_r²SCAN's": 14, "by_cell": {"cell 2": {"search": "16 paths that a learned potential proposed, 756 pulls and 19 bands met 411 sites and 108 converged saddles, in 46,814 force calls, of which the last 6,148 gained little or nothing. It had gone on from a lower site that was found after it first ended.", "r²SCAN": {"lowest_site": {"film's_bonds_changed": {"broken": {"Y–O": 49}, "made": {"Y–O": 52}}, "neighbours_Å": "O 2.05, O 2.12, O 2.14, O 2.26, O 2.26, O 2.36", "guest's_Bader_charge_e": 2.11, "cell's_moment_μB": 0, "film's_strain_energy_eV": 4.32, "atoms_within_3.6_Å_of_the_guest_xyz": "O 1.05 1.28 1.21; O -0.94 1.38 -1.30; O -0.54 -1.34 -1.58; O 1.86 0.20 -1.28; O -1.41 -0.66 1.64; O 1.46 -1.65 0.85; Y 0.44 -3.14 -0.79; Y 2.06 -0.09 2.60; Y 2.60 2.12 -0.34; Y 1.04 -0.83 -3.13; O -1.87 2.43 1.48; Y -2.30 -0.07 -2.53"}, "highest_top": {"distance_from_the_lowest_site_Å": 9.4, "film's_bonds_changed_since_then": {"broken": {"Y–O": 22}, "made": {"Y–O": 27}}, "neighbours_Å": "O 2.01, O 2.03, O 2.16, O 2.20, O 2.21, O 2.44", "guest's_Bader_charge_e": 2.01, "cell's_moment_μB": 0, "film's_strain_energy_eV": 8.24, "atoms_within_3.6_Å_of_the_guest_xyz": "O 0.40 1.87 0.63; O 1.62 -0.05 -1.21; O -0.94 -1.39 -1.36; O 1.14 -1.51 1.12; O -1.48 -0.48 1.57; O -2.21 0.97 -0.40; Y -2.81 -1.19 -0.12; Y 0.48 -2.95 -0.70; O -0.19 1.64 -2.61; Y -1.74 1.71 1.99; Y 2.61 1.74 -0.38; Y 0.35 -0.45 -3.13; Y -1.03 2.99 -1.04; Y -0.48 -2.05 2.62"}, "hops": [{"top_eV": 2.53, "neighbours_at_the_top_Å": "O 1.93, O 1.94, O 1.95, O 2.49", "next_site_eV": 1.72, "neighbours_there_Å": "O 1.97, O 2.00, O 2.05, O 2.05, O 2.30", "guest_moves_Å": 2.7, "film's_largest_move_Å": 1.0}, {"top_eV": 5.31, "neighbours_at_the_top_Å": "O 1.91, O 1.95, O 2.01, O 2.37, O 2.51", "next_site_eV": 2.63, "neighbours_there_Å": "O 2.03, O 2.06, O 2.06, O 2.14, O 2.21, O 2.94", "guest_moves_Å": 3.0, "film's_largest_move_Å": 2.2, "lesser_sites_passed": 1}, {"top_eV": 2.93, "neighbours_at_the_top_Å": "O 2.00, O 2.02, O 2.02, O 2.05", "next_site_eV": 2.12, "neighbours_there_Å": "O 2.01, O 2.06, O 2.11, O 2.11, O 2.12", "guest_moves_Å": 0.7, "film's_largest_move_Å": 1.3}, {"top_eV": 5.7, "neighbours_at_the_top_Å": "O 1.99, O 2.04, O 2.07, O 2.26, O 2.26, O 2.91, O 2.95, Y 2.96", "next_site_eV": 4.87, "neighbours_there_Å": "O 2.01, O 2.07, O 2.10, O 2.11, O 2.20, O 2.22", "guest_moves_Å": 3.7, "film's_largest_move_Å": 1.6, "lesser_sites_passed": 1}, {"top_is": "the highest point of a pull or a band, as no saddle converged", "neighbours_at_the_top_Å": "O 2.01, O 2.03, O 2.16, O 2.20, O 2.21, O 2.44", "next_site_eV": 2.19, "neighbours_there_Å": "O 2.00, O 2.03, O 2.04, O 2.08, O 2.09", "guest_moves_Å": 1.5, "film's_largest_move_Å": 1.7}, {"top_eV": 2.78, "top_is": "the highest point of a pull or a band, as no saddle converged", "neighbours_at_the_top_Å": "O 1.94, O 2.00, O 2.01, O 2.09, O 2.54", "next_site_eV": 2.65, "neighbours_there_Å": "O 1.97, O 2.04, O 2.04, O 2.12, O 2.14", "guest_moves_Å": 0.5, "film's_largest_move_Å": 1.0}], "film's_bonds_changed_at_the_end": {"broken": {"Y–O": 20}, "made": {"Y–O": 17}}, "lasting_change_in_the_film_eV": 0.29}}}, "doubts": ["Some of these results are doubtful; see the notes after them."], "notes_on_the_results": {"doubts": ["The highest top in cell 2 is the highest point of a pull or a band, as no saddle converged, so it's rough, and more often too high than too low."]}, "run_times": ["further relaxations at one charge, in r²SCAN at the searches' cutoff, in our DFT code (106 atoms): 64 s on one H100.", "a stretch of the search for hops, in r²SCAN at the searches' cutoff, in our DFT code, 5 runs (106 atoms): 329 to 2,286 s each on one H100.", "searches for saddles and their ends with a learned potential, and not DFT, 4 runs (106 atoms): 627 to 675 s each on one shared H100.", "saddles from proposed paths, in r²SCAN at the searches' cutoff, in our DFT code, 2 runs (106 atoms): 232 to 243 s each on one H100.", "relaxations of the film with the guest taken out, in r²SCAN at the searches' cutoff, in our DFT code, 2 runs (105 atoms): 245 to 799 s each on 4 vCPUs (AMD EPYC 9755).", "single points in r²SCAN, with the search for lower states, in our DFT code, 5 runs (105 to 106 atoms): 178 to 574 s each on 8 vCPUs (AMD EPYC 9755).", "single points in r²SCAN, then r²SCAN+rVV10, then PBEsol, with the search for lower states, in our DFT code, 3 runs (106 atoms): 157 to 194 s each on 8 vCPUs (AMD EPYC 9755).", "single points in HSE06, then DD-PBE0, with the search for lower states, in our DFT code, 3 runs (106 atoms): 15 to 24 s each on one H100."]}